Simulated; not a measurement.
{"formula": "Zn3BeO4", "space_group": "Pmn2_1", "property": "dielectric response", "method": {"name": "r²SCAN perturbation theory, at 0 K", "program": "dft", "known_error": "In our tests against measurements, in r²SCAN, electronic permittivities of main-group and closed-shell compounds were typically 4% too high (65 crystals), and static ones under 20 were 4% off (85, mostly measured at room temperature)."}, "notes": ["The indices and the reflectance, at normal incidence, hold well below the gap and above the vibrations, and the polarisability is by Clausius and Mossotti's relation. A single permittivity is a mean over directions, and the single index and the reflectance follow from the mean electronic permittivity. The principal indices are listed lowest first, and the birefringence is their spread.", "Tensors have x along a and y in the plane of a and b, and a Born tensor is that of the atom at its site's listed position, with a row for each direction of the field. An element's sites are numbered in the structure's order.", "The listed frequencies are harmonic, at Γ and transverse, with each degenerate set given once. Stability away from Γ wasn't calculated.", "The static permittivity is for a cell that keeps its shape, so it leaves out any part from a piezoelectric strain.", "The remaining notes are on the crystal's structure and ground state.", "The gap of an oxide of Zn, Cd, In or tetravalent Sn in r²SCAN is often half the real one."], "caution": "The crystal's structure or ground state is in some doubt; see the notes after the results.", "values": {"static_permittivity": 8.61, "electronic_permittivity": 3.83, "ionic_permittivity": 4.78, "refractive_index": 1.96, "principal_refractive_indices": [1.948, 1.95, 1.97], "birefringence": 0.021, "reflectance_below_the_gap": 0.105, "electronic_polarisability_Å3_per_formula_unit": 9.57, "static_permittivity_tensor": [[8.51, 0, 0], [0, 8.27, 0], [0, 0, 9.04]], "electronic_permittivity_tensor": [[3.8, 0, 0], [0, 3.8, 0], [0, 0, 3.88]], "born_charges_e": [{"site": "Zn1", "mean": 2.09, "tensor": [[2.1, 0, 0], [0, 2.04, -0.08], [0, 0.08, 2.14]]}, {"site": "Zn2", "mean": 2.05, "tensor": [[1.99, 0.06, 0.09], [-0.1, 2.04, -0.04], [-0.09, 0.04, 2.12]]}, {"site": "Be", "mean": 1.91, "tensor": [[1.92, 0, 0], [0, 1.9, 0.01], [0, 0, 1.89]]}, {"site": "O1", "mean": -2.04, "tensor": [[-1.94, 0, 0], [0, -2.14, -0.06], [0, -0.08, -2.04]]}, {"site": "O2", "mean": -2.02, "tensor": [[-1.96, 0, 0], [0, -1.92, 0.02], [0, 0.01, -2.2]]}, {"site": "O3", "mean": -2.02, "tensor": [[-2.05, 0.06, -0.08], [0.08, -1.99, 0.03], [-0.06, 0.03, -2.02]]}], "infrared_active_frequencies_cm-1": [107, 136, 136, 159, 164, 188, 194, 196, 197, 219, 227, 349, 350, 358, 408, 419, 440, 446, 456, 498, 499, 517, 519, 530, 536, 554, 562, 572, 614, 629, 649, 680, 694, 700, 721], "permittivity_that_each_adds": [0.0, 0.0, 0.0, 0.02, 0.0, 0.0, 0.02, 0.0, 0.02, 0.13, 0.0, 1.07, 1.19, 1.01, 0.01, 0.0, 0.0, 0.03, 0.01, 0.0, 0.0, 0.0, 0.03, 0.02, 0.1, 0.01, 0.04, 0.01, 0.0, 0.0, 0.41, 0.0, 0.31, 0.32, 0.01], "other_optical_frequencies_cm-1": [98, 120, 139, 182, 372, 428, 455, 497, 562, 707], "highest_polar_longitudinal_frequency_cm-1": 811}, "structure": {"cell": {"a": 6.163, "b": 5.35, "c": 5.011}, "sites": [["Zn", "2a", 0, 0.1536, 0], ["Zn", "4b", 0.2476, 0.3283, 0.4979], ["Be", "2a", 0, 0.8273, 0.4966], ["O", "2a", 0, 0.1199, 0.6066], ["O", "2a", 0, 0.8229, 0.1689], ["O", "4b", 0.2231, 0.6817, 0.6047]], "relaxed_in": "r²SCAN", "starting_structure": "a calculated one from the Alexandria database"}, "ground_state": {"method": "r²SCAN", "program": "dft", "energy_above_hull_meV_per_atom": 23, "magnetic_order": "none"}, "notes_on_the_results": {"notes": ["Of the 4.78 that the ions add to the mean permittivity, 1.19 comes from the vibration at 350 cm⁻¹ (kinetic energy 61% O and 31% Zn), 1.07 from that at 349 cm⁻¹ (63% O and 29% Zn) and 1.01 from that at 358 cm⁻¹ (65% O and 26% Zn). The lowest vibration that adds 0.1 or more is at 219 cm⁻¹ (92% Zn), and adds 0.13. The polar vibrations' mean frequency, weighted by what each adds and taken over inverse squares, is 382 cm⁻¹. That leaves out those under 219 cm⁻¹, which together add only 0.07.", "The lowest optical vibration's kinetic energy is 87% Zn and 13% O, and the highest one's 81% Be and 19% O.", "The remaining notes are on the crystal's structure and ground state.", "Learned potentials relaxed some other structures of this formula and put them higher, and DFT didn't calculate them, so one may still be lower."]}, "run_times": {"this_property": ["r²SCAN DFPT Γ-point phonons, permittivity and Born charges with their ground state (16 atoms, 96 k-points, further k-points of its own for the field's response): 62 s on 16 vCPUs (AMD EPYC)."]}}